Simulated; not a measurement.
{"formula": "Rb2CaNiBr6", "space_group": "Fm-3m", "property": "effective masses", "method": {"name": "r²SCAN+U+rVV10 without spin–orbit coupling or phonons, as the bare bands' conductivity masses, averaged over each edge's carriers at 300 K", "program": "The DFT code and BoltzTraP2 26.3.1"}, "notes": ["The distance to the next band is the least at one k-point, among the states within 0.1 eV of the edge.", "The masses are averaged over magnetic domains.", "Spin–orbit coupling splits a degenerate valence top, and in our tests on nine cubic crystals made the holes' density-of-states mass 1.8 times lighter.", "The moments are held in their order, which a real crystal may have lost at 300 K. Another order, even of nearly the same energy, can halve or double a heavy mass.", "These masses can depend strongly on the U, and with the same U two codes differed by a quarter in one of our tests. Real carriers in such a crystal may hop as small polarons, which are left out.", "The remaining notes are on the crystal's structure and ground state.", "In our tests on five chlorides and bromides, the gap in r²SCAN with a U was up to 1.5 eV too narrow.", "r²SCAN+U+rVV10 can choose the wrong magnetic order, or give one to a crystal that really has none."], "caution": "Some of these results are doubtful; see the notes after them.", "structure": {"cell": {"a": 10.741}, "sites": [["Rb", "8c", 0.25, 0.25, 0.25], ["Ca", "4a", 0, 0, 0], ["Ni", "4b", 0.5, 0.5, 0.5], ["Br", "24e", 0.2623, 0, 0]], "relaxed_in": "r²SCAN+U+rVV10 (U = 2.4 eV on Ni)", "starting_structure": "a calculated one from the Alexandria database"}, "values": {"electron_mass_mₑ": 12, "electron_density_of_states_mass_mₑ": 11, "effective_density_of_conduction_states_at_300_K_per_cm3": 9.2e+20, "distance_to_the_next_conduction_band_of_its_spin_eV": 0.0, "hole_mass_mₑ": 1.6, "hole_density_of_states_mass_mₑ": 6.2, "effective_density_of_valence_states_at_300_K_per_cm3": 3.8e+20, "distance_to_the_next_valence_band_of_its_spin_eV": 0.0}, "ground_state": {"method": "r²SCAN+U+rVV10", "program": "dft", "energy_above_hull_meV_per_atom": 46, "magnetic_order": "antiferromagnetic"}, "notes_on_the_results": {"notes": ["Three bands of one spin meet at the valence top, to within 5 meV.", "The magnetic cell is twice as large as the crystal's primitive cell. That folds the bands, so the next band can be the same one, brought from another wavevector."], "on_the_method": {"known_error": "We have no test on magnets or on bands as narrow as its electrons', whose masses depend strongly on the functional and the U, and whose real carriers often hop as small polarons."}}, "run_times": {"this_property": ["r²SCAN+U+rVV10 single point with band energies, 6 runs (20 atoms, 64 k-points, spin-polarised): from 22 s (bands at 16 k-points) to 2.9 min (bands at 320 k-points) on 16 vCPUs (Intel Xeon), summing to 11 min.", "BoltzTraP2, band interpolation and Boltzmann transport (20 atoms, 22 bands, 573 irreducible k-points): 13 s on 4 vCPUs (Intel Xeon).", "Together these used 2.9 vCPU-hours."]}}